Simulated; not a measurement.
{"formula": "CaReO4Cl", "space_group": "C2/m", "property": "spin–orbit splittings at the band edges", "method": {"name": "r²SCAN with spin–orbit coupling", "program": "dft", "known_error": "In our tests on 11 semiconductors with no atom heavier than tellurium, r²SCAN's split-off energies were typically 5% under the measured ones (in Carrier and Wei, arXiv:cond-mat/0403409), while its gaps are usually too narrow, and its spin splittings have had only one test against measurement (Sakano et al., arXiv:1205.3005)."}, "notes": ["The bands, and so the gap, were made self-consistent with spin–orbit coupling, with no atom moved.", "The crystal has an inversion, which with time reversal keeps every level twofold, so no band's spins are split.", "Coordinates of k are in the reciprocal axes of the conventional cell.", "The remaining notes are on the crystal's structure and ground state.", "The gap in r²SCAN is typically 20 to 30% too narrow, by our tests."], "structure": {"cell": {"a": 10.475, "b": 7.403, "c": 8.331, "beta": 115.51}, "sites": [["Ca", "4i", 0.1986, 0, 0.1752], ["Re", "4i", 0.388, 0, 0.7177], ["O", "4i", 0.3252, 0, 0.489], ["O", "4i", 0.4291, 0, 0.185], ["O", "8j", 0.1717, 0.3108, 0.2152], ["Cl", "4i", 0.0585, 0, 0.8206]], "relaxed_in": "r²SCAN", "starting_structure": "a calculated one from the Alexandria database"}, "values": {"r²SCAN_gap_without_the_coupling_eV": 3.26, "r²SCAN_gap_with_the_coupling_eV": 3.23, "valence_top_at": "Γ", "conduction_bottom_at": "zone-boundary point k = (0, 0, 0.5)", "valence_spin_splitting_meV": 0, "valence_spin_splitting_coefficient_α_eV_Å": 0, "conduction_spin_splitting_meV": 0, "conduction_spin_splitting_coefficient_α_eV_Å": 0}, "ground_state": {"method": "r²SCAN", "program": "dft", "energy_above_hull_meV_per_atom": 11, "magnetic_order": "none"}, "notes_on_the_results": {"notes": ["Without the coupling, the valence edge at Γ has three levels within 210 meV. With it, the second pair of levels there lies 150 meV lower than the first, and the third 229 meV lower. The closest fit to one threefold level has a split-off energy of 82 meV. That doesn't count as a value, since unrelated levels can fit an energy so far under their spread by chance.", "Without the coupling, the conduction edge isn't a threefold level that lies clear of the other bands, so it gets no split-off energy."]}, "run_times": {"this_property": ["r²SCAN+SOC single point with band energies (14 atoms, 36 k-points, with a search for the band edges over many further k-points): 9 s on 16 vCPUs (Intel Xeon)."]}}